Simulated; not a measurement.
{"formula": "AuInGeSe3", "space_group": "Cmcm", "property": "orbital make-up of the electronic states", "method": {"name": "r²SCAN, with Löwdin's projections of the states", "program": "our DFT code", "known_error": "In our tests on 61 crystals, our DFT code and VASP agreed within 0.05 eV on a centre and 1 point on a share nine times in ten, but another choice of orbitals often changes a share by 10 to 60% of itself, and typically moves a centre by 0.1 eV, or by 0.3 for an early metal's d and 0.7 for a metal's p."}, "notes": ["Our DFT code projects the states on free atoms' orbitals, made orthogonal by Löwdin's method, and our own script averages over energy, so counts and shares are approximate.", "A shell's centre is the mean energy of the middle 80% of its filled states, over all its element's atoms, and its marks are the means around their 10% and 90% points. Its count includes its share of the bonds, so a formally empty shell has one too.", "Energies are from the valence-band top, and states are counted down to −12 eV, or −17 for In 5s, In 5p, Ge 4s, Ge 4p and Se 4p. A shell may have gaps between its marks, so its centre is a mean and needn't be a level. Weight in a distant band can pull a mark far out, and the centre too.", "The shares of the highest filled and the lowest empty state are means over any states that are degenerate with them. Those within 0.3 eV can differ, since a flatter band nearby can outweigh that state.", "The rest of the states lies in shells that aren't named, such as most elements' outer s, or in no orbital, as between the atoms. Most metals' empty p shells aren't projected on, so their neighbours' counts and shares take in part of that weight.", "These states are calculated without spin–orbit coupling, which would split Au 5d, In 5p and Se 4p."], "structure": {"cell": {"a": 3.937, "b": 13.901, "c": 10.596}, "sites": [["Au", "4c", 0, 0.3313, 0.25], ["In", "4a", 0, 0, 0], ["Ge", "4c", 0, 0.6867, 0.25], ["Se", "4c", 0, 0.0598, 0.25], ["Se", "8f", 0, 0.3641, 0.0218]], "relaxed_in": "r²SCAN", "starting_structure": "a calculated one from the Open Quantum Materials Database"}, "values": {"filled_shells": {"Au 5d": {"electrons_per_atom": 9.5, "centre_eV": -3.99, "lower_mark_eV": -5.3, "upper_mark_eV": -2.2}, "In 5s": {"electrons_per_atom": 1.0, "centre_eV": -6.23, "lower_mark_eV": -12.4, "upper_mark_eV": -3.4}, "In 5p": {"electrons_per_atom": 1.6, "centre_eV": null, "lower_mark_eV": null, "upper_mark_eV": -1.8}, "Ge 4s": {"electrons_per_atom": 1.9, "centre_eV": -7.3, "lower_mark_eV": -10.0, "upper_mark_eV": -1.0}, "Ge 4p": {"electrons_per_atom": 2.0, "centre_eV": null, "lower_mark_eV": null, "upper_mark_eV": -1.5}, "Se 4p": {"electrons_per_atom": 4.5, "centre_eV": -2.9, "lower_mark_eV": -6.0, "upper_mark_eV": -0.9}}, "shares_within_0.3_eV_of_the_valence_band_top_percent": {"Se 4p": 55, "Ge 4s": 19, "Au 5d": 13, "Ge 4p": 5, "the rest": 6}, "shares_within_0.3_eV_of_the_conduction_band_bottom_percent": {"Se 4p": 30, "In 5s": 23, "Ge 4p": 21, "Ge 4s": 4, "Au 5d": 2, "In 5p": 2, "the rest": 17}, "shares_of_the_highest_filled_state_percent": {"Se 4p": 54, "Ge 4s": 22, "Au 5d": 14, "Ge 4p": 4, "the rest": 6}, "shares_of_the_lowest_empty_state_percent": {"Se 4p": 32, "In 5s": 31, "Ge 4p": 19, "Ge 4s": 5, "Au 5d": 1, "the rest": 13}}, "ground_state": {"method": "r²SCAN", "program": "our DFT code", "energy_above_hull_meV_per_atom": 101, "magnetic_order": "none"}, "notes_on_the_results": {"notes": ["Part of In 5p lies far down, among the s bands, which pull its lower mark down to −13.7 eV, and can pull its centre too, which comes out at −6.19 eV, so neither is given as a value.", "Part of Ge 4p lies far down, among the s bands, which pull its lower mark down to −9.8 eV, and can pull its centre too, which comes out at −3.90 eV, so neither is given as a value.", "The remaining notes are on the crystal's structure and ground state.", "At its size, the gap in r²SCAN is typically 20 to 40% too narrow, by our tests, and can be under half the real one."]}, "run_times": {"this_property": ["Our DFT code, r²SCAN single point with density of states (12 atoms, 192 k-points, 1,350-point k-mesh for the density of states): 41 s on 16 vCPUs (AMD EPYC)."]}}